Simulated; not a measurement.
{"formula": "TlScGeCl6", "space_group": "P312", "property": "effective masses", "method": {"name": "r²SCAN+rVV10 without spin–orbit coupling or phonons, as the bare bands' conductivity masses, averaged over each edge's carriers at 300 K", "program": "The DFT code and BoltzTraP2 26.3.1"}, "notes": ["A carrier's mass is the harmonic mean over directions.", "The distance to the next band is the least at one k-point, among the states within 0.1 eV of the edge.", "A density-of-states mass gives the effective density of states at 300 K, and can lie under the conductivity mass where a band isn't parabolic.", "Spin–orbit coupling on its heavy atoms can change the masses markedly.", "Coordinates of k are in the reciprocal axes of the conventional cell.", "The remaining notes are on the crystal's structure and ground state.", "The gap of a halide in r²SCAN+rVV10 is typically 25 to 35% too narrow, by our tests."], "caution": "Some of these results are doubtful; see the notes after them.", "values": {"electron_mass_mₑ": 9.4, "electron_masses_by_direction_mₑ": {"in the ab plane": 15, "along c": 5.3}, "electron_density_of_states_mass_mₑ": 16, "effective_density_of_conduction_states_at_300_K_per_cm3": 1.6e+21, "conduction_bottom_at": "near k = (0.22, 0.17, 0.43)", "distance_to_the_next_conduction_band_eV": 0.0, "hole_mass_mₑ": 2.7, "hole_masses_by_direction_mₑ": {"in the ab plane": 2.9, "along c": 2.5}, "hole_density_of_states_mass_mₑ": 2.4, "effective_density_of_valence_states_at_300_K_per_cm3": 9.6e+19, "valence_top_at": "Γ", "distance_to_the_next_valence_band_eV": 1.05}, "structure": {"cell": {"a": 6.732, "c": 6.656}, "sites": [["Tl", "1a", 0, 0, 0], ["Sc", "1d", "1/3", "2/3", 0.5], ["Ge", "1f", "2/3", "1/3", 0.5], ["Cl", "6l", 0.0172, 0.3829, 0.2816]], "relaxed_in": "r²SCAN+rVV10", "starting_structure": "a calculated one from the Alexandria database"}, "ground_state": {"method": "r²SCAN+rVV10", "program": "dft", "energy_above_hull_meV_per_atom": 41, "magnetic_order": "none"}, "notes_on_the_results": {"on_the_method": {"known_error": "We have no test on bands as narrow as its electrons', whose masses depend strongly on the functional, and whose real carriers often hop as small polarons, while in our tests the holes' masses of nine semiconductors were 13% off HSE06's."}}, "run_times": {"this_property": ["r²SCAN+rVV10 single point with band energies, 3 runs (9 atoms, 4×4×4 k-mesh): from 5 s (bands at 1 k-point) to 9 s (bands at 37 k-points) on 4 vCPUs (AMD EPYC), summing to 20 s.", "r²SCAN+rVV10 single point with band energies, 3 runs (9 atoms, 4×4×4 k-mesh): from 7 s (bands at 159 k-points) to 11 s (bands at 320 k-points) on 16 vCPUs (AMD EPYC), summing to 28 s.", "BoltzTraP2, band interpolation and Boltzmann transport (9 atoms, 4 bands, 161 irreducible k-points): 3 s on 4 vCPUs (Intel Xeon).", "Together these used 9.0 vCPU-minutes."]}}